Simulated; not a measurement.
{"material": "amorphous Ge₂₂Sb₂₂Se₅₆", "family": "selector and phase-change alloys", "design": {"base": "Se", "second": "Sb", "second_percent": 22, "third": "Ge", "third_percent": 22, "fourth": null, "fourth_percent": 0}, "nominal_atomic_percent": {"Ge": 22.0, "Sb": 22.0, "Se": 56.0}, "method": "One cell of this glass, which learned potentials quenched from the melt and DFT then relaxed. One cell's values scatter about the glass's. The melts were cooled under a load, which was chosen to bring six trial glasses near their measured densities. So fast a quench leaves more disorder than a real glass has, and the composition may really crystallise or unmix. VASP then calculated the cells in r²SCAN+rVV10 at one k-point, without spin. A learned potential proposes how the ions follow a strain or a field, and directions in which it slides are pinned. That can leave one cell's modulus a fifth too high. The moduli are Voigt's averages, an upper bound. Neighbours are counted within 0.4 Å of the sum of their covalent radii but not across four-membered rings, and their means are over the atoms. The mean bond length averages each kind of bond's median. The formation energy is from the elements' crystals and molecules, with no correction. The electrons' responses are plain r²SCAN's. The spectrum is of independent electrons on a finer mesh, with the empty bands raised by HSE06's shift. Tauc's line is fitted where α is 100,000 to 400,000 per cm. The index is at 1550 nm, from that spectrum alone. The index leaves out the defects' absorption, below the Tauc gap or under 0.25 eV in r²SCAN. A nearly gapless cell's index can be a fifth from the others'.", "check_against_measurements": {"summary": "Against measurements on chalcogenide films and glasses, this method's mean error, and its root-mean-square error in a change, were: density 3% low and 4% (32 cases, and 1 with no value); Young's modulus 14% low and 20% (32 cases); index 7% high and 11% (18 cases); dielectric constant κ 4% high and 24% (8 cases, and 2 with no value); Tauc gap 22% low and 29% (27 cases). Over amorphous materials of all sorts, they were 1% high and 2% for 50 bond lengths, and 1% high and 13% for 53 coordination numbers. Between like materials the Tauc gap did no better than predicting no change. There were too few cases to judge dielectric constant κ. No formation energy or thermal conductivity was compared.", "properties": {"density": {"bar": "met", "least_change_taken_as_resolved": "10%"}, "Young's modulus": {"bar": "missed, with an error in a change of 20%, against a bar of 13% and 44% for predicting no change", "least_change_taken_as_resolved": "22%"}, "refractive index": {"bar": "missed, with an error in a change of 11%, against a bar of 3.5% and 22% for predicting no change", "least_change_taken_as_resolved": "13%"}, "mean bond length": {"bar": "missed, with an error in a change of 2.7% among films, against a bar of 2% and 22% for predicting no change", "least_change_taken_as_resolved": "4%"}, "mean coordination number": {"bar": "missed, with an error in a change of 13% (15% among films), against a bar of 10% and 69% for predicting no change", "least_change_taken_as_resolved": "17%"}}, "failed": {"Tauc gap, between like materials": "an error in a change of 29%, against a bar of 9% and 24% for predicting no change"}}, "atoms_in_the_cell": {"Ge": 22, "Sb": 22, "Se": 56}, "density_g_per_cm3": 4.893, "youngs_modulus_gpa": 22.01, "mean_coordination": 2.66, "mean_bond_length_angstrom": 2.527, "formation_energy_ev_per_atom": -0.168, "bulk_modulus_gpa": 18.99, "shear_modulus_gpa": 8.421, "failures": [], "structure_from_the_learned_potential": {"cubic_cell_side_angstrom": 14.341, "positions_angstrom": {"Ge": [[10.296, 5.134, 2.562], [4.197, 13.701, 9.531], [9.442, 1.241, 11.74], [3.948, 3.476, 2.847], [10.753, 10.971, 6.751], [9.415, 3.17, 14.3], [0.111, 8.139, 12.725], [4.35, 1.026, 14.314], [12.02, 0.454, 9.152], [10.735, 9.91, 3.375], [10.863, 9.5, 12.005], [7.365, 2.91, 7.519], [8.493, 6.894, 13.329], [10.819, 1.483, 1.434], [5.938, 10.504, 8.431], [10.112, 5.524, 6.221], [13.779, 10.118, 14.048], [0.323, 1.847, 7.028], [4.152, 11.055, 2.622], [1.014, 1.786, 1.244], [6.786, 4.1, 11.82], [2.34, 2.764, 8.288]], "Sb": [[13.591, 9.857, 9.33], [3.546, 11.321, 14.321], [10.297, 5.029, 12.524], [7.302, 10.291, 0.41], [0.274, 5.519, 13.067], [6.878, 7.401, 6.457], [1.575, 8.275, 2.153], [3.119, 2.634, 11.962], [3.077, 6.816, 10.689], [0.194, 13.65, 6.239], [11.914, 12.858, 12.827], [6.864, 12.379, 11.654], [7.318, 2.646, 3.909], [13.061, 7.853, 5.88], [0.32, 3.397, 4.827], [12.56, 13.472, 4.147], [8.915, 12.837, 7.454], [3.28, 11.852, 6.271], [13.77, 4.854, 1.475], [8.564, 13.063, 3.932], [3.726, 5.862, 5.293], [0.587, 5.726, 9.67]], "Se": [[11.619, 6.235, 0.914], [2.357, 3.766, 1.168], [0.449, 6.78, 3.937], [8.93, 6.734, 7.867], [3.047, 3.278, 5.096], [8.418, 0.849, 2.297], [11.342, 9.112, 8.148], [12.426, 5.48, 6.807], [13.096, 12.846, 8.265], [7.326, 2.284, 13.306], [5.714, 5.06, 6.878], [12.477, 0.726, 11.488], [8.303, 7.987, 1.117], [6.685, 1.143, 5.94], [0.057, 11.964, 12.724], [8.246, 4.603, 1.528], [2.869, 5.707, 13.023], [8.089, 11.04, 9.338], [3.696, 14.229, 7.293], [4.16, 11.31, 9.839], [5.832, 11.189, 6.195], [3.441, 12.935, 3.932], [9.757, 6.747, 4.22], [0.105, 10.429, 1.976], [9.304, 3.284, 5.981], [10.057, 11.985, 2.156], [2.585, 0.136, 11.05], [9.039, 10.109, 5.278], [8.739, 4.331, 10.524], [8.899, 13.48, 12.899], [5.044, 1.46, 2.489], [12.555, 7.953, 11.142], [6.531, 10.704, 2.859], [9.597, 0.457, 9.111], [11.147, 11.483, 10.721], [0.618, 8.409, 7.598], [0.587, 1.173, 3.477], [2.113, 14.327, 0.276], [0.976, 3.197, 10.387], [13.523, 2.559, 14.319], [6.244, 6.13, 12.897], [1.643, 5.04, 7.385], [8.697, 8.66, 11.654], [1.817, 9.055, 11.347], [5.059, 9.293, 13.82], [4.988, 5.573, 2.936], [10.465, 14.328, 5.385], [5.644, 8.17, 8.624], [6.359, 0.118, 10.2], [4.971, 3.527, 10.345], [12.52, 2.411, 7.973], [3.256, 9.173, 3.872], [5.476, 13.125, 14.18], [12.5, 10.965, 5.027], [11.422, 3.161, 3.212], [11.376, 9.952, 14.265]]}}, "structure_relaxed_by_dft": {"cubic_cell_side_angstrom": 14.345, "positions_angstrom": {"Ge": [[10.422, 5.068, 2.565], [4.305, 13.519, 9.659], [8.686, 1.579, 12.266], [3.852, 3.72, 2.658], [10.753, 11.039, 6.678], [9.837, 2.896, 14.229], [14.294, 8.008, 12.697], [3.799, 0.563, 13.751], [12.214, 0.304, 9.153], [10.675, 9.87, 3.371], [10.744, 9.56, 11.993], [7.318, 3.181, 7.538], [8.555, 6.87, 13.377], [11.414, 1.591, 1.456], [5.985, 10.411, 8.44], [10.097, 5.471, 6.325], [13.602, 9.931, 14.086], [0.397, 1.899, 6.884], [4.197, 11.019, 2.824], [0.896, 1.596, 1.193], [6.79, 4.291, 11.592], [2.531, 2.762, 8.078]], "Sb": [[13.53, 9.95, 9.539], [3.456, 11.049, 0.205], [10.507, 5.092, 12.723], [7.26, 10.172, 0.474], [0.128, 5.356, 12.934], [6.935, 7.399, 6.285], [1.473, 7.834, 2.033], [3.513, 2.998, 11.755], [2.995, 6.875, 10.582], [0.296, 13.668, 6.067], [11.947, 12.992, 12.842], [7.006, 12.391, 11.835], [7.371, 2.684, 3.965], [12.982, 7.926, 6.195], [0.147, 3.528, 4.687], [12.58, 13.442, 4.017], [8.941, 12.888, 7.502], [3.286, 11.719, 6.195], [14.061, 5.43, 1.434], [8.566, 13.228, 3.923], [3.459, 6.301, 5.07], [0.564, 5.607, 9.58]], "Se": [[11.68, 6.507, 1.091], [2.269, 3.531, 0.891], [0.801, 6.881, 4.353], [8.854, 6.73, 7.882], [2.917, 3.613, 4.892], [8.394, 0.881, 2.307], [11.359, 9.178, 8.14], [12.412, 5.495, 6.929], [13.446, 12.819, 8.216], [6.445, 2.486, 13.082], [5.913, 5.021, 6.139], [12.79, 0.679, 11.437], [8.305, 7.883, 1.182], [6.667, 1.275, 6.065], [14.276, 11.731, 12.703], [8.493, 4.319, 1.377], [2.778, 5.686, 12.905], [8.179, 10.907, 9.229], [3.444, 14.139, 7.585], [4.264, 11.133, 9.979], [5.882, 11.42, 6.341], [3.712, 13.056, 4.012], [9.766, 6.642, 4.269], [14.334, 10.042, 1.981], [9.48, 3.218, 6.282], [10.052, 12.005, 2.202], [2.841, 0.104, 11.3], [9.074, 10.018, 5.327], [8.961, 4.452, 10.633], [8.697, 13.614, 13.328], [5.355, 2.008, 2.339], [12.412, 7.972, 11.084], [6.593, 10.672, 2.928], [9.836, 0.137, 9.315], [10.986, 11.597, 10.799], [0.577, 8.365, 7.912], [0.58, 1.231, 3.495], [1.821, 13.911, 0.505], [1.241, 3.087, 10.323], [13.386, 2.258, 14.276], [6.3, 6.249, 12.836], [1.687, 5.067, 7.319], [8.625, 8.619, 11.669], [1.71, 9.037, 11.43], [5.007, 9.092, 14.008], [4.372, 6.036, 2.575], [10.589, 0.025, 5.347], [5.558, 8.08, 8.446], [6.495, 14.324, 10.14], [5.015, 4.108, 9.92], [12.667, 2.328, 8.034], [3.145, 9.424, 4.208], [5.273, 12.916, 14.117], [12.527, 10.928, 4.995], [11.602, 3.198, 3.365], [11.224, 9.865, 14.271]]}}, "run_times": ["melt and quench on a learned NEP in LAMMPS, and an anneal on PET-MAD-S 1.6, 6 runs (100 atoms): 893 to 1,060 s each on 4 vCPUs (AMD EPYC).", "r²SCAN+rVV10 relaxation in VASP, 6 runs (100 atoms): 903 to 1,868 s each on 16 vCPUs (AMD EPYC, Intel Xeon).", "r²SCAN response to a field in VASP, 3 runs (100 atoms): 1,126 to 2,751 s each on 16 vCPUs (AMD EPYC, Intel Xeon).", "r²SCAN+rVV10 force constants in VASP, 3 runs (100 atoms): 481 to 722 s each on 16 vCPUs (AMD EPYC, Intel Xeon).", "r²SCAN+rVV10 elastic constants in VASP, 6 runs (100 atoms): 757 to 1,935 s each on 16 vCPUs (AMD EPYC, Intel Xeon).", "HSE06 levels in VASP, 4 runs (100 atoms): 138 to 238 s each on 16 vCPUs (AMD EPYC, Intel Xeon).", "r²SCAN optical spectrum in VASP, 4 runs (100 atoms): 367 to 634 s each on 16 vCPUs (AMD EPYC).", "r²SCAN response to a field in VASP, with no result: 4,478 s on 16 vCPUs (AMD EPYC)."]}